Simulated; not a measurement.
{"formula": "KSrFeF6", "space_group": "P312", "property": "band gap", "method": {"name": "HSE06, without phonons or spin–orbit coupling", "program": "dft", "known_error": "In our tests on 44 magnetic insulators of 3d metals, HSE06 missed the measured gap, mostly an edge of absorption, by 0.7 eV on average, and was usually too wide."}, "notes": ["Whether the gap is direct is judged in the zone of the magnetic cell, which is twice as large as the crystal's primitive cell and folds its bands.", "Excitations within a partly filled d shell can absorb light far below this gap.", "The remaining notes are on the crystal's structure and ground state.", "r²SCAN+U can choose the wrong magnetic order, or give one to a crystal that really has none."], "caution": "The crystal's structure or ground state is in some doubt; see the notes after the results.", "structure": {"cell": {"a": 5.854, "c": 4.993}, "sites": [["K", "1a", 0, 0, 0], ["Sr", "1d", "1/3", "2/3", 0.5], ["Fe", "1e", "2/3", "1/3", 0], ["F", "6l", 0.4095, 0.0457, 0.7755]], "relaxed_in": "r²SCAN+U (U = 2.5 eV on Fe)", "starting_structure": "a calculated one from the Alexandria database"}, "values": {"band_gap_eV": 5.51, "gap_type": "direct", "least_direct_gap_eV": 5.51, "sizes_of_the_largest_moments_within_atomic_spheres_μB": {"Fe": 4.14}}, "ground_state": {"method": "r²SCAN+U", "program": "dft", "energy_above_hull_meV_per_atom": 82, "band_gap_eV": 4.17, "magnetic_order": "antiferromagnetic", "kind_of_order_is_decided_in_this_method": false}, "notes_on_the_results": {"notes": ["The remaining notes are on the crystal's structure and ground state.", "The magnetic order is undecided, since the lowest states are too close to rank with confidence.", "The gap depends on the order: in r²SCAN+U and on the same k-points, another state, with a net moment of 5.0 μB per formula unit, has a gap that is 0.12 eV narrower."]}, "run_times": {"this_property": ["HSE06 single point with band energies (18 atoms, 32 k-points, bands at 2 k-points, spin-polarised): 3.2 min on 16 vCPUs (Intel Xeon)."]}}